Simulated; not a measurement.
{"formula": "SnS", "space_group": "P6_3mc", "property": "Mössbauer parameters", "of": {"nucleus": "119Sn"}, "method": {"name": "r²SCAN+rVV10", "program": "dft", "known_error": "In our tests its isomer shifts missed 27 measured ones by 0.12 mm/s on average, and its splittings were typically a quarter off, and too large for tin(II)."}, "notes": ["The parameters are for atoms at rest. Velocities are for the γ ray of 23.87 keV. The splitting has the sign of eQVzz, for the excited level's tabulated quadrupole moment Q of −132 mb (Stone, IAEA, INDC(NDS)-0833, 2021).", "The isomer shift is against CaSnO₃ or SnO₂, from the density at the nucleus by a straight line that is fitted to the measured shifts of 27 sites. How well it ranks similar crystals hasn't been tested.", "Spin–orbit coupling is left out, which can move the gradients at and beside Sn. In our tests it moved some heavy elements' by next to nothing, and Bi's in Bi₂Se₃ by over half."], "caution": "The crystal's structure or ground state is in some doubt; see the notes after the results.", "structure": {"cell": {"a": 3.797, "c": 8.699}, "sites": [["Sn", "2a", 0, 0, 0], ["S", "2b", "1/3", "2/3", 0.1675]], "relaxed_in": "r²SCAN+rVV10", "starting_structure": "a calculated one from the Alexandria database"}, "values": {"sites": {"Sn": {"isomer_shift_mm_per_s": 3.28, "quadrupole_splitting_mm_per_s": 0.98, "Vzz_1e21_V_per_m2": -11.8, "asymmetry": 0, "Vzz_axis": "along c"}}}, "ground_state": {"method": "r²SCAN+rVV10", "program": "dft", "energy_above_hull_meV_per_atom": 108, "magnetic_order": "none"}, "notes_on_the_results": {"notes": ["By Löwdin's projections, Sn's valence shell holds 1.80 s and 1.79 p electrons, of which the p orbital along the axis of Vzz holds 0.72 electrons, and the two across it 0.54 each on average. These counts move charge from anions to cations, so they compare only between sites with like neighbours, and to about 0.03 electron. In our tests an imbalance of under 0.2 electron followed the gradient poorly. In a few test crystals an s electron was worth about +3.6 mm/s of shift, and a p electron −0.4.", "The remaining notes are on the crystal's structure and ground state.", "The crystal lies 108 meV per atom above another structure of this formula, a measured one (COD 8104281) in space group Pnma.", "The ground state's bands, in r²SCAN+rVV10, touch or overlap only slightly, and that functional can close a real gap."]}, "run_times": {"this_property": ["r²SCAN+rVV10 single point with electric field gradients, 2 runs (4 atoms): 13 s (10,933 k-points) and 13 s (4,840 k-points) on 16 vCPUs.", "r²SCAN+rVV10 single point (4 atoms, 2,400 k-points): 41 s on 4 vCPUs (Intel Xeon).", "Together these used 9.7 vCPU-minutes."]}}